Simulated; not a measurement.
{"formula": "Pd12InSb3", "space_group": "P4/mmm", "property": "Mössbauer parameters", "of": {"nucleus": "121Sb"}, "method": {"name": "r²SCAN", "program": "dft", "known_error": "In our tests its isomer shifts missed 16 measured ones by 0.5 mm/s on average, and its quadrupole couplings missed 83 measured ones of various elements, three of them Sb's, by 10% in the median."}, "notes": ["The parameters are for atoms at rest. Velocities are for the γ ray of 37.13 keV. The coupling is eQVzz, for the ground level's tabulated quadrupole moment Q of −543 mb (Stone, IAEA, INDC(NDS)-0833, 2021). A site's number counts its element's sites in the structure's order.", "The isomer shift is against InSb, from the density at the nucleus by a straight line that is fitted to the measured shifts of 16 sites. In our tests that line put InSb itself at +0.47 mm/s, and not at zero. How well it ranks similar crystals hasn't been tested.", "Spin–orbit coupling is left out, which can move the gradients at and beside In and Sb. In our tests it moved some heavy elements' by next to nothing, and Bi's in Bi₂Se₃ by over half."], "caution": "Some of these results are doubtful; see the notes after them.", "values": {"sites": {"Sb1": {"isomer_shift_mm_per_s": 0.37, "quadrupole_coupling_mm_per_s": -0.61, "Vzz_1e21_V_per_m2": 1.39, "asymmetry": 0, "Vzz_axis": "along c"}, "Sb2": {"isomer_shift_mm_per_s": 0.52, "quadrupole_coupling_mm_per_s": -0.48, "Vzz_1e21_V_per_m2": 1.1, "asymmetry": 0, "Vzz_axis": "along c"}}, "mean_isomer_shift_mm_per_s": 0.47}, "structure": {"cell": {"a": 4.02, "c": 16.013}, "sites": [["Pd", "1a", 0, 0, 0], ["Pd", "1b", 0, 0, 0.5], ["Pd", "2g", 0, 0, 0.2525], ["Pd", "4i", 0, 0.5, 0.1258], ["Pd", "4i", 0, 0.5, 0.3753], ["In", "1c", 0.5, 0.5, 0], ["Sb", "1d", 0.5, 0.5, 0.5], ["Sb", "2h", 0.5, 0.5, 0.2455]], "relaxed_in": "r²SCAN", "starting_structure": "a calculated one from the Alexandria database"}, "ground_state": {"method": "r²SCAN", "program": "dft", "energy_above_hull_meV_per_atom": 35, "magnetic_order": "none"}, "notes_on_the_results": {"notes": ["At Sb2, a coarser mesh of k-points changes the quadrupole coupling by 0.02 mm/s.", "By Löwdin's projections, Sb1's valence shell holds 1.63 s and 3.11 p electrons, of which the p orbital along the axis of Vzz holds 1.02 electrons, and the two across it 1.04 each on average; Sb2's valence shell holds 1.62 s and 3.11 p electrons, of which the p orbital along the axis of Vzz holds 1.02 electrons, and the two across it 1.04 each on average. These counts move charge from anions to cations, so they compare only between sites with like neighbours, and to about 0.03 electron. In our tests an imbalance of under 0.2 electron followed the gradient poorly. In a few test crystals an s electron was worth about −19 mm/s of shift, and a p electron +1."]}, "run_times": {"this_property": ["r²SCAN single point with electric field gradients (16 atoms, 726 k-points): 27 s on 16 vCPUs (Intel Xeon).", "r²SCAN single point with electric field gradients (16 atoms, 324 k-points): 22 s on 4 vCPUs (AMD EPYC).", "r²SCAN single point (16 atoms, 864 k-points): 42 s on 16 vCPUs (Intel Xeon).", "Together these used 20 vCPU-minutes."]}}